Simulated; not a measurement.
{"formula": "Pd2Pt3Cu3", "space_group": "C2/m", "property": "plasma frequency and Fermi velocity", "method": {"name": "r²SCAN", "program": "The DFT code and BoltzTraP2 26.3.1", "known_error": "In our tests on 28 metals, its plasma frequencies missed the measured ones by 13% in the median and were mostly too high, most of all in the magnets Fe and FeSn, at 1.7 and 2.6 times the measured."}, "notes": ["BoltzTraP2 interpolated the bands from 11410 irreducible k-points. The sums over the Fermi surface are at 300 K, without spin–orbit coupling. The plasma frequency is Drude's, unscreened. All electrons are taken to have one mean free path λ, which isn't calculated. Correlations that make electrons heavier are left out."], "values": {"plasma_frequency_eV": 4.15, "rms_fermi_velocity_1e5_m_per_s": 3.26, "resistivity_times_mean_free_path_1e-16_ohm_m2": 11.2, "lowest_plasma_frequency_eV": 3.71, "highest_plasma_frequency_eV": 4.38, "resistivity_times_mean_free_path_along_best_axis_1e-16_ohm_m2": 10.4, "resistivity_times_mean_free_path_along_worst_axis_1e-16_ohm_m2": 12.5}, "structure": {"cell": {"a": 5.386, "b": 10.908, "c": 4.629, "beta": 124.86}, "sites": [["Pd", "4g", 0, 0.2513, 0], ["Pt", "2a", 0, 0, 0], ["Pt", "4h", 0, 0.3776, 0.5], ["Cu", "2b", 0, 0.5, 0], ["Cu", "4h", 0, 0.1242, 0.5]], "relaxed_in": "r²SCAN", "starting_structure": "a calculated one from the Alexandria database"}, "ground_state": {"method": "r²SCAN", "program": "dft", "energy_above_hull_meV_per_atom": 34, "magnetic_order": "none"}, "notes_on_the_results": {"notes": ["The plasma frequency is 4.38 eV along b, 4.32 at 13° from c and 3.71 at 13° from the normal to the bc plane, with a root mean square of 4.15. On their own k-mesh, these sums have 0.87 states per eV and atom at the Fermi level.", "The resistivity times λ is 10.4 × 10⁻¹⁶ Ω m² along b, 10.8 at 19° from c and 12.5 at 19° from the normal to the bc plane, with a harmonic mean of 11.2."]}, "run_times": {"this_property": ["r²SCAN single point with band energies, 23 runs (8 atoms, 384 k-points): from 12 s (bands at 214 k-points) to 34 s (bands at 1,038 k-points) on 16 vCPUs (AMD EPYC), summing to 9.7 min.", "BoltzTraP2, band interpolation and Boltzmann transport, 3 runs (8 atoms, 8 bands): from 13 s (214 irreducible k-points) to 19 s (1,411 irreducible k-points) on 4 vCPUs (AMD EPYC), summing to 45 s.", "BoltzTraP2, band interpolation and Boltzmann transport, 2 runs (8 atoms, 8 bands): 43 s (3,907 irreducible k-points) and 9.3 min (11,410 irreducible k-points) on 32 vCPUs (AMD EPYC).", "Together these used 8.0 vCPU-hours."]}}